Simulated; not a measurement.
{"subject": "Segregation of Cu in place of Al to the coincidence interface of Al3Sc(111) with Si-terminated 3C-SiC(111)", "series": ["Guests in place of Al at the coincidence interface of Al3Sc(111) with Si-terminated 3C-SiC(111), in which the guest changes", "Cu in place of Al at the interfaces of Al3Sc (L12), in which the other material or the faces that meet changes"], "method": "Plane-wave PAW r²SCAN, at a cutoff of 450 eV, with no spin–orbit coupling, zero-point energy or entropy. The periodic cell has 200 sites and one guest for every 1.16 nm² of the interface, 11.6 Å from its images. Its size is fixed, and its second interface, whose atoms are held, is 14.0 Å away across the Al3Sc. The learned potential PET-MAD proposed forms at the interface from 54 starts. r²SCAN relaxed 8 of those forms, mostly the likeliest to be lowest. The perfect crystal, in a cell of 108 sites, was searched likewise. Throughout, the perfect crystal included, the guest replaces one Al atom. It may prefer another sort of site, which isn't compared here. A guest beside a vacancy wasn't tried, and a large one may lie lower there. Nor was it tried on the sites of the SiC or inside that, where it may lie lower. Relaxations ran to 0.015 eV/Å, looser than the program's default, on 4 k-points with a Gaussian smearing of 0.25 eV. Each energy is a single point on 20 k-points, at a smearing of 0.15 eV, with a search for lower electronic states, extrapolated to no smearing. In those the program solves a few k-points and interpolates to the rest, which isn't its default, and the search's trials take a coarser mesh. The other cells' meshes are about as dense. The other methods are such single points on r²SCAN's lowest structures, scaled to their own volume of Al3Sc: PBEsol (390 eV, lengths × 0.9961) and RPBE (390 eV, lengths × 1.0128). Neighbours are an element's atoms up to 1.25 times as far as its nearest. A segregation energy is a form's energy less that of the guest's lowest form in the perfect crystal, so a negative one means that the interface binds it. Whether the guest would dissolve or precipitate isn't tested.", "known_errors": "In our tests on 6 cases at interfaces, twice the area moved the lowest segregation energy by 0.04 eV on average (8% of the mean size, and at most 0.11 eV), and the change in the work of separation by 0.07 eV on average (8% of the mean size, and at most 0.18 eV). Harder searches on other potentials found a form over 0.05 eV lower, in the bulk or at the interface, in none of 20 random cases, and on the faces in 4 of 20. None of those tests had a compound wire or SiO2. ", "lab_check": "Too few measurements could be compared to pass or fail our segregation energies at interfaces. Against the only one, a loosely measured enthalpy at Al's interface with Al₂O₃, r²SCAN bound the guest too weakly, by 57% of the measured size.", "clean_interface": {"method": "r²SCAN", "surface_cells_of_wire_and_partner": [4, 13], "angle_between_their_shortest_lattice_vectors_deg": 13.9, "wire_strain_percent": 0, "partner_principal_strains_percent": [4.1, 4.1], "wire_thickness_A": 14.0, "partner_thickness_A": 10.4, "wire_atoms_in_a_full_layer": 16, "wire_atoms_added_at_the_interface": 0, "wires_outer_layers": [{"atoms": 16, "spacing_from_the_partners_first_layer_A": 2.46}], "pairs_across_the_interface": {"Al-C": {"shortest_A": 3.12}, "Al-Si": {"shortest_A": 2.53, "within_2.78_A": {"pairs_per_nm2": 7.8, "mean_A": 2.61}}, "Sc-C": {"shortest_A": 3.06}, "Sc-Si": {"shortest_A": 2.69, "within_3.37_A": {"pairs_per_nm2": 6.1, "mean_A": 2.88}}}, "work_of_separation_J_m2": 2.43, "work_of_parting_one_layer_within_the_wire_J_m2": 2.27, "found_by": "learned potentials' searches over translations and the number of the wire's formula units, with the lowest forms relaxed in r²SCAN. The orientation and termination were chosen, and the interface was kept sharp."}, "in_the_perfect_crystal": [{"form": "in place of Al", "r²SCAN": {"site_without_the_guest": {"neighbours": "4 Sc at a mean 2.89 Å and 8 Al at a mean 2.89 Å", "Voronoi_volume_A3": 17.1}, "guest_to_neighbours_A": {"Al": [2.82, 2.82, 2.82, 2.82, 2.82, 2.82, 2.82, 2.82], "Sc": [2.92, 2.92, 2.92, 2.92]}, "guest_Voronoi_volume_A3": 16.4, "largest_move_of_the_host_A": 0.07, "guest_Bader_charge_e": -0.93, "guest_Hirshfeld_moment_muB": 0.0}, "PBEsol": {"guest_Hirshfeld_moment_muB": 0.0}, "RPBE": {"guest_Hirshfeld_moment_muB": 0.0}}], "at_the_interface": [{"form": "in place of Al, 1.2 Å from the plane (the roomiest site)", "such_places_per_nm2": 2.59, "r²SCAN": {"site_without_the_guest": {"neighbours": "3 Si at a mean 3.13 Å, 3 Sc at a mean 2.90 Å, 6 Al at a mean 2.90 Å and 4 C at a mean 3.80 Å", "Voronoi_volume_A3": 17.9}, "guest_to_neighbours_A": {"Si": [2.66], "Al": [2.66, 2.72, 2.85, 2.85, 2.88, 2.89], "Sc": [2.73, 2.88, 3.1], "C": [3.54, 3.55, 4.02, 4.26]}, "guest_Voronoi_volume_A3": 17.0, "largest_move_of_the_host_A": 0.1, "guest_Bader_charge_e": -0.8, "guest_Hirshfeld_moment_muB": 0.0, "segregation_energy_eV": -0.02}, "PBEsol": {"guest_Hirshfeld_moment_muB": 0.0}, "RPBE": {"guest_Hirshfeld_moment_muB": 0.0}}, {"form": "in place of Al, 1.3 Å from the plane", "such_places_per_nm2": 2.59, "r²SCAN": {"site_without_the_guest": {"neighbours": "1 Si at a mean 2.58 Å, 3 Sc at a mean 2.88 Å, 6 Al at a mean 2.90 Å and 3 C at a mean 3.68 Å", "Voronoi_volume_A3": 17.7}, "guest_to_neighbours_A": {"Si": [2.47], "Al": [2.57, 2.67, 2.68, 2.72, 3.09], "Sc": [2.8, 2.83, 3.04]}, "guest_Voronoi_volume_A3": 16.6, "largest_move_of_the_host_A": 0.14, "guest_Bader_charge_e": -1.12, "guest_Hirshfeld_moment_muB": 0.0, "segregation_energy_eV": 0.0}}, {"form": "in place of Al, 1.2 Å from the plane", "such_places_per_nm2": 2.59, "r²SCAN": {"site_without_the_guest": {"neighbours": "3 Si at a mean 3.11 Å, 6 Al at a mean 2.89 Å, 3 Sc at a mean 2.91 Å and 1 C at a mean 3.12 Å", "Voronoi_volume_A3": 17.8}, "guest_to_neighbours_A": {"Al": [2.61, 2.66, 2.73, 2.75, 2.9, 3.1], "Sc": [2.73, 2.93, 3.14], "Si": [2.76, 3.38], "C": [3.25]}, "guest_Voronoi_volume_A3": 17.0, "largest_move_of_the_host_A": 0.12, "guest_Bader_charge_e": -0.88, "guest_Hirshfeld_moment_muB": 0.0, "segregation_energy_eV": 0.01}}, {"form": "in place of Al, 3.6 Å from the plane", "such_places_per_nm2": 2.59, "r²SCAN": {"site_without_the_guest": {"neighbours": "8 Al at a mean 2.89 Å and 4 Sc at a mean 2.93 Å", "Voronoi_volume_A3": 17.3}, "guest_to_neighbours_A": {"Al": [2.7, 2.74, 2.77, 2.83, 2.84, 2.85, 2.87, 2.87], "Sc": [2.93, 2.98, 3.0, 3.01]}, "guest_Voronoi_volume_A3": 16.5, "largest_move_of_the_host_A": 0.13, "guest_Bader_charge_e": -0.93, "guest_Hirshfeld_moment_muB": 0.0, "segregation_energy_eV": 0.06}}, {"form": "in place of Al, 3.6 Å from the plane", "such_places_per_nm2": 2.59, "r²SCAN": {"site_without_the_guest": {"neighbours": "4 Sc at a mean 2.88 Å and 8 Al at a mean 2.90 Å", "Voronoi_volume_A3": 17.1}, "guest_to_neighbours_A": {"Al": [2.76, 2.81, 2.82, 2.84, 2.84, 2.86, 2.88, 2.89], "Sc": [2.87, 2.89, 2.94, 2.94]}, "guest_Voronoi_volume_A3": 16.5, "largest_move_of_the_host_A": 0.08, "guest_Bader_charge_e": -0.9, "guest_Hirshfeld_moment_muB": 0.0, "segregation_energy_eV": 0.1}}, {"form": "in place of Al, 3.6 Å from the plane", "such_places_per_nm2": 2.59, "r²SCAN": {"site_without_the_guest": {"neighbours": "8 Al at a mean 2.90 Å and 4 Sc at a mean 2.90 Å", "Voronoi_volume_A3": 17.2}, "guest_to_neighbours_A": {"Al": [2.74, 2.78, 2.81, 2.82, 2.83, 2.85, 2.86, 2.88], "Sc": [2.88, 2.93, 2.95, 3.0]}, "guest_Voronoi_volume_A3": 16.5, "largest_move_of_the_host_A": 0.11, "guest_Bader_charge_e": -0.95, "guest_Hirshfeld_moment_muB": 0.0, "segregation_energy_eV": 0.13}}, {"form": "in place of Al, 3.7 Å from the plane (the tightest site)", "such_places_per_nm2": 2.59, "r²SCAN": {"site_without_the_guest": {"neighbours": "4 Sc at a mean 2.84 Å and 8 Al at a mean 2.91 Å", "Voronoi_volume_A3": 16.9}, "guest_to_neighbours_A": {"Al": [2.76, 2.79, 2.79, 2.8, 2.84, 2.91, 2.91, 3.01], "Sc": [2.81, 2.81, 2.91, 2.91]}, "guest_Voronoi_volume_A3": 16.4, "largest_move_of_the_host_A": 0.08, "guest_Bader_charge_e": -0.91, "guest_Hirshfeld_moment_muB": 0.0, "segregation_energy_eV": 0.21}}], "lowest_form": {"segregation_energy_eV": {"r²SCAN": -0.02, "PBEsol": 0.03, "RPBE": 0.04}, "agreement": "In r²SCAN, PBEsol and RPBE the value is within 0.05 eV of zero."}, "cohesion": {"method": "The cell is parted between its two materials by 13 Å of vacuum, with a dipole correction, and relaxed. The change in the work of separation is the guest's energy on the faces less that in its lowest form at the interface (Rice and Wang's measure), so a positive one strengthens it and a negative one embrittles it. This is ideal brittle parting, with no plasticity, and it matters only as far as the guest gathers there. r²SCAN relaxed 3 of the potential's forms on the faces. The two materials stay joined at the cell's second interface.", "lab_check": "This sort missed its lab check, of the sign of a guest's effect on adhesion. With the guest in the lowest form that counted on either face, r²SCAN (in some cases r²SCAN+rVV10) had the right sign in 12 of 13 cases where it lowers a measured adhesion, and in 6 of 11 where it raises one (3 of 11 before we found values on oxides' faces unsound, and stopped counting them). With the guest kept on the wire's face those were 9 of 13 and 9 of 11. Most of the measurements are loose, and a bare face can be far more reactive than a real one.", "doubts": ["Some of these results are doubtful; see the notes after them."], "with_the_guest_on_the_face_of_the_wire": {"form": "in place of Al, 2.5 Å beneath the outermost plane of the face of Al3Sc", "r²SCAN": {"site_without_the_guest": {"neighbours": "8 Al at a mean 2.92 Å and 4 Sc at a mean 2.89 Å", "Voronoi_volume_A3": 17.4}, "guest_to_neighbours_A": {"Al": [2.79, 2.8, 2.84, 2.84, 2.87, 2.87, 2.88, 2.89], "Sc": [2.88, 2.91, 2.91, 2.93]}, "guest_Voronoi_volume_A3": 16.6, "largest_move_of_the_host_A": 0.13, "guest_Bader_charge_e": -0.93, "guest_Hirshfeld_moment_muB": 0.0, "change_in_work_function_eV": -0.01, "segregation_energy_eV": 0.48}, "PBEsol": {"guest_Hirshfeld_moment_muB": 0.0}, "RPBE": {"guest_Hirshfeld_moment_muB": 0.0}, "change_in_work_of_separation_eV_per_guest": {"r²SCAN": 0.5, "PBEsol": 0.43, "RPBE": 0.42}, "at_this_coverage": {"r²SCAN": {"J_m2": 0.07, "percent_of_the_clean_work": 2.8}}, "agreement": "The methods agree on the sign. In r²SCAN, PBEsol and RPBE it raises the work of separation of the interface. They span 0.08 eV, or 16% of the largest."}, "with_the_guest_on_the_face_of_the_other_material": {"form": "1.7 Å beyond the outermost plane of the face of SiC, with one Al site left empty on the other face", "r²SCAN": {"site_without_the_guest": {"neighbours": "6 Al at a mean 2.91 Å and 3 Sc at a mean 2.94 Å"}, "guest_to_neighbours_A": {"Si": [2.42, 2.43, 2.43], "C": [2.98, 2.98, 2.98]}, "largest_move_of_the_host_A": 0.22, "guest_Bader_charge_e": -0.09, "guest_Hirshfeld_moment_muB": 0.46, "change_in_work_function_eV": -0.28, "segregation_energy_eV": 1.66}, "PBEsol": {"guest_Hirshfeld_moment_muB": 0.44}, "RPBE": {"guest_Hirshfeld_moment_muB": 0.4}, "change_in_work_of_separation_eV_per_guest": {"r²SCAN": 1.68}, "at_this_coverage": {"r²SCAN": {"J_m2": 0.23, "percent_of_the_clean_work": 9.6}}}, "notes_on_the_results": {"doubts": ["In r²SCAN, PBEsol and RPBE, on the faces, the cell without the guest is magnetic, and the guest can change its moments.", "The clean Al3Sc parts more easily within itself, so this isn't where the joint would break, and its own atoms may also gain by staying on the other face."]}}, "structure": {"about": "The lowest form at the interface, relaxed in r²SCAN, in Å, from the guest outwards. The interface is normal to z.", "cell": [[11.558, 0.0, 0.0], [-5.779, 10.01, 0.0], [-5.779, 3.337, 24.418]], "atoms": "Cu 0.00 0.00 0.00; Si 0.74 0.70 2.46; Al -0.14 1.49 -2.20; Al 2.70 -0.28 0.08; Sc 1.41 2.33 0.17; Al -1.53 -0.97 -2.20; Al 1.13 -2.62 0.07; Sc 1.30 -1.03 -2.35; Al -2.88 -0.03 0.03; Al -1.57 2.42 0.11; Sc -1.67 -2.60 0.18; Si -2.32 -0.04 2.52; Si 0.03 -2.36 2.52; C -0.98 1.23 3.16; C 1.27 -1.03 3.15; Al 2.73 1.44 -2.26; C -1.81 -1.84 3.08; Al -3.01 1.51 -2.38; Al -0.20 -3.52 -2.24; Si -1.40 3.03 2.55; Si 3.05 -1.46 2.52; C 2.11 2.05 3.08; Al 1.28 3.98 -2.25; Al 4.26 2.16 0.04; Al -0.15 4.85 0.08; Al 4.20 -1.05 -2.24; Al 1.29 0.65 -4.67; Sc -1.64 4.03 -2.31; Si 3.94 1.59 2.54; Si 1.72 3.88 2.54; Sc -1.58 0.65 -4.65; Sc 4.11 -2.77 0.15; Al 2.69 -3.51 -2.27; Al -0.16 -1.85 -4.66; Sc -4.48 2.32 -0.18; Sc -4.42 -1.01 -2.31; Si -3.20 -3.10 2.54; Al -3.04 -3.52 -2.25; C -4.07 0.49 3.19; C 0.44 -4.13 3.17; Si -0.97 1.26 5.05; Si 1.28 -1.03 5.04; C -0.06 4.35 3.16; C 4.37 -0.21 3.17; Al 2.69 4.82 0.09; Al -0.15 3.15 -4.66; Si -4.50 2.30 2.50; Si -1.82 -1.83 5.02; C -0.50 -0.53 5.64; Al 2.73 -1.86 -4.68; C 3.52 -3.30 3.09; C -3.15 3.58 3.20; Si 2.21 -4.65 2.54; Al 5.76 -0.25 0.10; Al -3.22 4.84 0.04; Si 2.13 2.05 5.02; Al -3.04 -1.86 -4.66; Si -5.42 -0.74 2.55; C 0.37 2.56 5.65; C 2.60 0.26 5.64; Al 2.73 3.14 -4.66; Sc 4.17 0.62 -4.65; Al -3.04 3.16 -4.71; Sc 1.27 -4.34 -4.65; Al -4.53 4.00 -2.37; Si -4.05 0.51 5.06; Al -4.48 0.63 -4.71; Si 0.41 -4.12 5.06; C 1.74 -2.82 5.64; C -2.73 1.79 5.67; Al -5.93 1.44 -2.37; Al -1.61 -4.36 -4.67; Si -0.06 4.36 5.06; Si 4.39 -0.23 5.06; C -3.59 -1.30 5.65; C -1.38 -3.61 5.65; Si -3.16 3.59 5.07; Si 3.52 -3.32 5.03; Al 5.62 -3.51 -2.25; Si 5.30 -3.87 2.54; Al -0.16 -0.19 -7.04; Si -4.94 -2.57 5.06; Sc 1.30 2.30 -7.06; Al 5.63 -1.86 -4.67; Al 2.74 -0.19 -7.04; Si -0.50 -0.52 7.54; Al -1.59 2.30 -7.04; Al 7.08 -2.71 0.08; C -6.29 2.84 3.20; Al 4.17 -4.35 -4.67; Al 1.29 -2.70 -7.04; Al -3.06 -0.19 -7.04; Al -6.05 4.75 0.10; C -1.83 4.89 5.66; C 4.85 -2.04 5.65; Sc -1.60 -2.67 -7.06; C 6.61 -2.57 3.16; Si 2.61 0.25 7.54; Si 0.39 2.56 7.55; C 1.28 5.64 5.67; C -5.83 1.02 5.67; C 0.84 0.78 8.13; Al -5.95 3.14 -4.71; Si 1.72 -2.82 7.54; Si -2.72 1.80 7.56; C -0.06 -2.31 8.13; Si -3.59 -1.29 7.55; C -2.27 0.02 8.15; Si -1.39 -3.60 7.55; Al 4.18 2.32 -7.04; Si -6.68 4.62 2.55; Si -6.28 2.82 5.06; C -4.95 4.10 5.68; Sc 4.16 -2.70 -7.07; Sc -4.49 2.31 -7.08; Sc -7.41 3.93 -2.32; Al -0.15 -5.18 -7.05; C 3.07 -1.55 8.13; C -1.40 3.10 8.16; Al 5.60 -0.19 -7.05; Al 2.74 -5.20 -7.04; Si -1.84 4.89 7.55; C 1.73 3.85 8.18; Si 4.84 -2.06 7.55; C -3.17 -3.08 8.18; Sc 7.07 -4.36 -4.62; Si 1.28 5.64 7.57; Al -0.14 1.43 -9.44; Sc 1.28 -1.03 -9.41; Si -5.82 1.02 7.56; C -4.50 2.31 8.19; Al -1.63 -1.02 -9.44; C -5.36 -0.77 8.16; Si -4.95 4.10 7.56; Al 2.75 1.50 -9.44; Al -3.03 1.43 -9.38; Al -0.13 -3.49 -9.44; Si 0.88 0.75 10.04; Si -0.05 -2.27 10.04; Si -2.25 0.02 10.05; Al 7.05 -2.69 -7.02; Al 4.12 -1.02 -9.44; Al 5.63 -5.21 -7.02; C -8.08 3.32 5.65; C -8.50 5.13 3.16; C -3.63 5.38 8.15; Al 2.73 -3.56 -9.45; C 5.28 -3.86 8.18; Si -1.35 3.05 10.05; Si 3.02 -1.57 10.04; C 1.28 -1.03 10.56; C -0.90 1.30 10.62; C -1.84 -1.74 10.62; Si 1.76 3.83 10.08; Si -3.17 -3.05 10.08; Al 5.57 1.48 -9.38; C 2.23 2.03 10.62; Si -8.50 5.12 5.06; Al 1.31 -5.99 -9.38; C -7.60 1.52 8.15; Si -4.50 2.31 10.09; Si -5.42 -0.79 10.05; C -4.02 0.53 10.73; Al 5.59 -3.57 -9.37; C -6.73 4.60 8.16; Si -8.07 3.32 7.55; C -0.03 4.32 10.73; C 3.46 -3.38 10.62; C -3.20 3.61 10.73; Sc 6.97 -1.02 -9.43; Si -0.52 6.14 10.08; Al 1.44 0.60 -11.79; Al -0.20 -1.71 -11.79; Sc -1.69 0.60 -11.78; Si -3.64 5.40 10.05; Sc 4.22 -6.11 -9.43; C -4.99 -2.57 10.73; Al 0.10 2.99 -11.77; Al 8.51 -5.18 -7.03; Al 2.61 -1.97 -11.79; Al -3.06 2.93 -11.68; Sc 4.18 0.73 -11.78; Al 2.95 3.31 -11.80; Sc 1.35 -4.42 -11.78; Si -7.60 1.51 10.05; C -6.27 2.78 10.73; C -7.17 -0.31 10.62; Si -6.71 4.66 10.05; Al 5.36 -2.01 -11.77; Al 8.48 -3.48 -9.38; Al 7.12 -6.03 -9.38; C -5.42 5.93 10.62; Al 4.21 -4.64 -11.80; Al -5.76 3.24 -11.68; Al 6.88 0.75 -11.68; Sc 7.06 -4.37 -11.67; Al 8.25 -1.76 -11.80; C -8.48 5.17 10.73; Sc 10.00 -5.95 -9.43; Al 9.95 -4.06 -11.77"}, "run_times": ["relaxations with the learned potential PET-MAD, which propose the guest's sites, 3 runs (108 to 200 atoms): 85 to 377 s each on 16 vCPUs (AMD EPYC).", "r²SCAN relaxation, 12 runs (108 to 200 atoms): 72 to 606 s each on 8 vCPUs (AMD EPYC, Intel Xeon).", "r²SCAN single point, with a search for lower electronic states, in the DFT code, 2 runs (108 atoms): 221 to 352 s each on 8 vCPUs (AMD EPYC).", "PBEsol stresses of the perfect crystal, for its lattice, in the DFT code (4 atoms): 5 s on 16 vCPUs (AMD EPYC).", "PBEsol single point, with a search for lower electronic states, in the DFT code, 2 runs (108 atoms): 154 to 373 s each on 8 vCPUs (Intel Xeon).", "RPBE stresses of the perfect crystal, for its lattice, in the DFT code (4 atoms): 5 s on 16 vCPUs (AMD EPYC).", "RPBE single point, with a search for lower electronic states, in the DFT code, 2 runs (108 atoms): 89 to 138 s each on 8 vCPUs (AMD EPYC, Intel Xeon).", "r²SCAN single point, with a search for lower electronic states, in the DFT code, 8 runs (200 atoms): 490 to 911 s each on 16 vCPUs (AMD EPYC, Intel Xeon, Intel Xeon Platinum 8488C).", "PBEsol single point, with a search for lower electronic states, in the DFT code, 2 runs (200 atoms): 198 to 270 s each on 16 vCPUs (AMD EPYC, Intel Xeon).", "RPBE single point, with a search for lower electronic states, in the DFT code, 2 runs (200 atoms): 212 to 263 s each on 16 vCPUs (AMD EPYC, Intel Xeon).", "r²SCAN relaxation, 6 runs (200 atoms): 269 to 1,094 s each on 16 vCPUs (AMD EPYC, Intel Xeon, Intel Xeon 6975P-C).", "r²SCAN single point, with a search for lower electronic states, in the DFT code (200 atoms): 1,124 s on 32 vCPUs (Intel Xeon).", "r²SCAN single point, with a search for lower electronic states, in the DFT code, 7 runs (200 atoms): 32 to 57 s each on one H100.", "r²SCAN relaxation, 3 runs (200 atoms): 17 to 23 s each on one H100.", "PBEsol single point, with a search for lower electronic states, in the DFT code, 4 runs (200 atoms): 21 to 29 s each on one H100.", "RPBE single point, with a search for lower electronic states, in the DFT code, 4 runs (200 atoms): 22 to 58 s each on one H100."]}